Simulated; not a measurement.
{"formula": "Ca3Mo2Si3O12", "space_group": "Ia-3d", "property": "relaxed structure and formation energy", "method": {"name": "r²SCAN+U (U = 2.7 eV on Mo)", "program": "our DFT code", "known_error": "On oxides and halides with a U in our tests, it missed measured formation enthalpies by 0.03 eV per atom and volumes by 1% on average. Its competing phases and elements may have used any of our builds. Put on one zero, their energies agreed within 0.13 meV per atom in nine of ten, but about one magnetic run in fifty ended in another state."}, "notes": ["A learned potential took the relaxation's first steps, and DFT finished it. No distortion of lower symmetry was looked for, except any that an order of spins or orbitals brings, so the crystal may be unstable against one.", "The hull is built from a list of measured and predicted phases of these elements, in the same method. Most of those were relaxed by a learned potential and then loosely by DFT, which in a few left the potential's cell as it was.", "The energies of the metals with a U, and of O₂, F₂ and Cl₂, each have a shift that is fitted to measured formation enthalpies.", "The formation energy is relative to fcc Ca, Mo's fitted energy, diamond Si and O₂'s fitted energy.", "Our list of phases has no other structure of this formula, so none was compared.", "The relaxed crystal is itself among the listed phases, one from the Materials Project.", "In r²SCAN+U, our DFT code puts Mo₂O₃, of which our lists have no measured sample, 0.2 eV per Mo below a mixture of Mo and MoO₂, with the metal at its fitted energy. VASP, whose U acts on other orbitals, puts it 0.1 eV above. So the energy of a reaction in which trivalent Mo changes its valence is unsure by a few tenths of an eV per Mo, which can bear on the energy above the hull. The U also works against Mo–Mo bonds, and removes the pairs of MoO₂'s measured structure.", "The gap in r²SCAN+U may be too narrow, but a U on Mo or W can also open a gap in a crystal that is really a metal.", "r²SCAN+U can choose the wrong magnetic order, or give one to a crystal that really has none."], "structure": {"cell": {"a": 12.286}, "sites": [["Ca", "24c", 0.125, 0, 0.25], ["Mo", "16a", 0, 0, 0], ["Si", "24d", 0.375, 0, 0.25], ["O", "96h", 0.0409, 0.0517, 0.6598]], "relaxed_in": "r²SCAN+U (U = 2.7 eV on Mo)", "before_relaxation": {"source": "a calculated one from the Alexandria database", "space_group": "Ia-3d", "cell": {"a": 12.443}, "sites": [["Ca", "24c", 0.125, 0, 0.25], ["Mo", "16a", 0, 0, 0], ["Si", "24d", 0.375, 0, 0.25], ["O", "96h", 0.0406, 0.0516, 0.6604]]}}, "values": {"formation_energy_eV_per_atom": -3.044, "energy_above_hull_meV_per_atom": 0, "band_gap_eV": 3.52, "gap_is_direct": false, "least_direct_gap_eV": 3.57, "density_g_per_cm3": 4.21, "volume_Å3_per_atom": 11.59, "magnetic_order": "antiferromagnetic", "kind_of_order_is_decided_in_this_method": true, "net_moment_μB_per_formula_unit": 0.0, "dimensions_of_bonding": 3, "is_polar": false, "nearest_neighbours_Å": {"Si–O": 1.64, "Mo–O": 2.12, "Ca–O": 2.41}, "neighbours": {"Ca": "8 O (4 at 2.41 and 4 at 2.52 Å)", "Mo": "6 O at 2.12 Å [MoO₆ octahedron]", "Si": "4 O at 1.64 Å [SiO₄ tetrahedron, angles 102 to 113°]", "O": "1 Si at 1.64 Å, 1 Mo at 2.12 Å (Si–O–Mo 131°) and 2 Ca at 2.41 and 2.52 Å"}, "shortest_distances_of_other_pairs_Å": {"Ca–Si": 3.07, "Ca–Mo": 3.43, "Mo–Si": 3.43, "Ca–Ca": 3.76, "Si–Si": 3.76}, "lowest_mixture_of_other_formulas": [{"formula": "CaSiO3", "space_group": "P-1", "share_of_atoms": 0.75, "formation_energy_eV_per_atom": -3.365, "structure_is_from": "the Materials Project"}, {"formula": "Mo2O3", "space_group": "R-3c", "share_of_atoms": 0.25, "formation_energy_eV_per_atom": -1.926, "structure_is_by_analogy": true}], "energy_above_that_mixture_meV_per_atom": -39}, "notes_on_the_results": {"notes": ["Through its 8 O, Ca shares edges with 4 Ca, 4 Mo and 2 Si, and corners with 4 Si. Through its 6 O, Mo shares edges with 6 Ca, and corners with 6 Si. Through its 4 O, Si shares edges with 2 Ca, and corners with 4 Ca and 4 Mo.", "Occupations of the d shells' natural orbitals, out of 1 for each spin, with U = 2.7 eV on Mo: Mo, majority 0.99 × 3, 0.28 × 2 and minority 0.24 × 2, 0.10 × 2, 0.09.", "The band gap is indirect, from H to Γ. The least direct gap lies at Γ."]}, "run_times": {"relaxation_and_ground_state": ["The learned potential PET-MAD, first guess at the structure, which DFT may not use (80 atoms): 19 s on 4 vCPUs (AMD EPYC).", "Our DFT code, r²SCAN+U single point, 20 runs (spin-polarised): from 16 s (80 atoms, 3×3×3 k-mesh, light settings) to 77 s (80 atoms, 4×4×4 k-mesh) on 16 vCPUs (AMD EPYC), summing to 12 min.", "Our DFT code, r²SCAN+U relaxation (80 atoms, 3×3×3 k-mesh, spin-polarised, 5 steps): 44 s on 16 vCPUs (AMD EPYC).", "Our DFT code, r²SCAN+U single point (80 atoms, 3×3×3 k-mesh, light settings): 17 s on 16 vCPUs (AMD EPYC).", "Our DFT code, r²SCAN+U single point with band energies, 2 runs (80 atoms, 4×4×4 k-mesh, spin-polarised): 39 s (bands at 4 k-points) and 57 s (bands at 8 k-points) on 16 vCPUs (AMD EPYC).", "Together these used 3.9 vCPU-hours."]}}